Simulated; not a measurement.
{"formula": "RbLiZn2O3", "space_group": "P4_2/mnm", "property": "Seebeck coefficient against doping and temperature", "of": {"carriers": "electrons"}, "method": {"name": "Boltzmann equation at a constant relaxation time, on HSE06's bands with spin–orbit coupling, as our own script fitted them to its levels and r²SCAN's", "program": "The DFT code and BoltzTraP2 26.3.1", "known_error": "In our only tests with gaps over 1 eV in r²SCAN, on three oxides and TiCoSb, whose gaps reach 2.2 eV, it fell short of all 14 measured coefficients, typically by a third."}, "notes": ["BoltzTraP2 interpolated the bands from 58 k-points that symmetry leaves distinct, and misses further points near the edges by about 3 meV.", "Each mass is that of one parabolic band with as many electrons and the same conductivity or Seebeck coefficient.", "The values without an axis are for grains of all orientations side by side.", "While one sign of carrier conducts, the coefficient depends on how the relaxation time changes with energy, and not on its length. The second set of values has scattering in proportion to the density of states, which in doped crystals missed measurements by more, nearly always falling short, and sometimes had the wrong sign.", "The highest power factor is sought among the dopings of 10¹⁷ to 10²¹ per cm³ that give the coefficient the carriers' own sign, and leave the Fermi level within 0.5 eV of the gap.", "Doping only moves the Fermi level in the static crystal's bands, which is crude at 10²¹ per cm³. Phonon drag and polarons are left out, and whether the crystal can be so doped or so heated isn't calculated.", "The remaining notes are on the crystal's structure and ground state.", "The gap in r²SCAN is typically 20 to 30% too narrow, by our tests."], "caution": "Some of these results are doubtful; see the notes after them.", "structure": {"cell": {"a": 10.308, "c": 3.419}, "sites": [["Rb", "4f", 0.1095, 0.1095, 0], ["Li", "4g", 0.2015, 0.7985, 0], ["Zn", "8i", 0.1718, 0.4271, 0], ["O", "4f", 0.3583, 0.3583, 0], ["O", "8i", 0.1545, 0.6143, 0]], "relaxed_in": "r²SCAN", "starting_structure": "a measured one from the Crystallography Open Database"}, "values": {"net_doping_per_cm3": [1e+18, 1e+19, 1e+20, 1e+21], "seebeck_coefficient_microvolt_per_K": {"300 K": [-356, -171, -48, null], "600 K": [-447, -253, -94, null], "900 K": [-501, -306, -132, null]}, "seebeck_coefficient_with_scattering_by_density_of_states_microvolt_per_K": {"300 K": [-307, -130, -26, null], "600 K": [-396, -206, -58, null], "900 K": [-448, -254, -88, null]}, "seebeck_coefficient_by_axis_microvolt_per_K": {"a": {"300 K": [-356, -171, -47, null], "600 K": [-446, -253, -93, null], "900 K": [-500, -305, -132, null]}, "c": {"300 K": [-357, -172, -50, null], "600 K": [-448, -254, -95, null], "900 K": [-502, -307, -132, null]}}, "conductivity_over_relaxation_time_1e18_per_ohm_m_s": {"300 K": [0.08, 0.79, 7.3, null], "600 K": [0.077, 0.77, 7.1, null], "900 K": [0.074, 0.74, 7.0, null]}, "conductivity_over_relaxation_time_by_axis_1e18_per_ohm_m_s": {"a": {"300 K": [0.079, 0.78, 7.2, null], "600 K": [0.076, 0.76, 7.0, null], "900 K": [0.073, 0.73, 6.8, null]}, "c": {"300 K": [0.082, 0.81, 7.6, null], "600 K": [0.079, 0.79, 7.4, null], "900 K": [0.077, 0.76, 7.3, null]}}, "fermi_level_above_the_conduction_band_bottom_eV": {"300 K": [-0.04, 0.04, 0.21, null], "600 K": [-0.14, -0.01, 0.2, null], "900 K": [-0.26, -0.07, 0.18, null]}, "conductivity_mass_in_electron_masses": {"300 K": [0.35, 0.36, 0.39, null], "600 K": [0.37, 0.37, 0.39, null], "900 K": [0.38, 0.38, 0.4, null]}, "seebeck_mass_in_electron_masses": {"300 K": [0.34, 0.34, 0.35, null], "600 K": [0.35, 0.35, 0.36, null], "900 K": [0.35, 0.35, 0.37, null]}, "highest_power_factor_over_relaxation_time_1e10_W_per_m_K2_s": {"300 K": 2.4, "600 K": 6.6, "900 K": 12}, "doping_at_that_power_factor_per_cm3": {"300 K": 2e+19, "600 K": 5e+19, "900 K": 1e+20}, "seebeck_coefficient_at_that_power_factor_microvolt_per_K": {"300 K": -129, "600 K": -136, "900 K": -127}, "gap_of_these_bands_eV": 3.65}, "ground_state": {"method": "r²SCAN", "program": "dft", "energy_above_hull_meV_per_atom": 0, "magnetic_order": "none"}, "notes_on_the_results": {"notes": ["The bands are r²SCAN's, corrected by a fit to HSE06's own levels at 36 k-points. Near the edges the fit misses a point that is left out of it by about 6 meV, on average.", "The bands have a gap of 3.65 eV, against a gap of 2.53 eV in r²SCAN with spin–orbit coupling.", "Within 0.3 eV of their bottom, the conduction bands have minima at Γ (one valley). Near the valence band's top the fit misses one of HSE06's own levels by 35 meV.", "A null Seebeck coefficient at one doping is where the Fermi level would lie over 0.5 eV beyond the gap, which wasn't calculated."]}, "run_times": {"this_property": ["r²SCAN+SOC single point with band energies, 4 runs (28 atoms, 32 k-points): from 45 s (bands at 21 k-points) to 55 s (bands at 40 k-points) on 16 vCPUs (Intel Xeon), summing to 3.2 min.", "Gaussian-process model of a hybrid's correction to the bands, 3 runs: 1 s each on 4 vCPUs (Intel Xeon), summing to 3 s.", "HSE06+SOC single point with band energies, 4 runs (28 atoms, 12 k-points, light settings): from 2.0 min (bands at 6 k-points) to 3.4 min (bands at 9 k-points) on 32 vCPUs (Intel Xeon), summing to 11 min.", "BoltzTraP2, band interpolation and Boltzmann transport (28 atoms, 20 bands, 58 irreducible k-points): 4 s on 4 vCPUs (Intel Xeon).", "BoltzTraP2, band interpolation and search for valleys (28 atoms, 20 bands, 58 irreducible k-points): 2 s on 4 vCPUs (Intel Xeon).", "Together these used 6.6 vCPU-hours."]}}